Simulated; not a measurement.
{"formula": "InP", "space_group": "F-43m", "property": "the optical frequencies, with the atoms that move in each", "method": {"name": "lattice dynamics at Γ, starting from the crystal as relaxed in HSE06+D3", "program": "our DFT code", "run_in": "HSE06+D3", "as_run": ["Our DFT code calculated the vibrations at Γ by perturbation theory in HSE06+D3, for the relaxed crystal."], "in_general": "The harmonic frequencies at the zone centre of the primitive cell are calculated in the ground state's own method and magnetic order, for a metal or an insulator. They leave out the longitudinal shift, anharmonicity and the rest of the zone, so they can't show that a crystal is stable. Against 15 or more crystals' measurements, r²SCAN's and HSE06's highest frequency was typically 2 or 3% off, more if soft. Our DFT code gives the force constants, or VASP the forces on displaced atoms, from which our own scripts take them. The scripts impose the crystal's symmetry and the acoustic sum rule, and find the modes."}, "notes": ["Our DFT code calculated the vibrations at Γ by perturbation theory in HSE06+D3, for the relaxed crystal."], "values": {"lowest_optical_vibration_at_Γ_in_cm⁻¹": 315, "highest_vibration_at_Γ_without_the_longitudinal_shift_in_cm⁻¹": 315}, "structure": {"cell": {"a": 5.831}, "sites": [["In", "4a", 0, 0, 0], ["P", "4c", 0.25, 0.25, 0.25]], "relaxed_in": "HSE06+D3", "starting_structure": "a measured one from the Crystallography Open Database"}, "notes_on_the_results": {"notes": ["Optical vibrations at Γ in cm⁻¹: 315 (×3). Its kinetic energy is 79% P and 21% In. In a polar crystal these are the transverse frequencies.", "Each element's frequency in cm⁻¹, if one of its atoms moved in every primitive cell, all in step, with the other atoms held, as a root mean square over sites and directions: In 145 and P 279. The root mean square of all the frequencies at Γ, with the three acoustic ones as zero, is 223 cm⁻¹."]}, "run_times": {"this_calculation": ["Our DFT code, HSE06+D3 DFPT Γ-point phonons with their ground state (2 atoms, 432 k-points): 39 s on 16 vCPUs (Intel Xeon)."]}}